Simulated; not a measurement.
{"material": "amorphous Dy₀.₉Si₀.₁O₁.₅₅ on SiGe", "family": "amorphous insulators on silicon, germanium and other cubic channels", "design": {"channel": "SiGe", "host": "Dy", "guest": "Si", "share": 0.1, "nitrogen": 0}, "what": "one periodic stack of amorphous Dy₀.₉Si₀.₁O₁.₅₅ and SiGe(001), with two interfaces", "formula": "Dy40Ge44O84Si48", "method": "A stack is periodic, with two abrupt interfaces on SiGe(001), and has no native oxide, interlayer, hydrogen or fixed charge. The insulator has just enough extra anions to take the electrons of the faces' cut bonds. The channel is an unstrained, ordered cell of eight atoms, and not a random alloy. The insulator was melted and quenched between the faces by the learned potential PET-MAD, with every mass set to 25 u, under restraints that keep the channel whole, its back bonds free of anions, the anions apart and the film unpolarised. Then r²SCAN relaxed it for up to about eight steps at one k-point, with the channel's inner planes held, and lined up the two sides by the potentials at their atoms. The insulator's edges are medians over 6 cells of the glass alone, which PET-MAD quenched and r²SCAN relaxed. They are from PBE0 with 1/ε∞ of exact exchange, in one snapshot of PET-MAD's zero-point and 300 K vibrations. The channel's edges are HSE06's at r²SCAN's lattice, with the valence edge raised as spin–orbit coupling raises r²SCAN's. The code is our DFT code, but for the channel's lattice and spin–orbit shift and the glass's ε∞, which are VASP's.", "check_against_measurements": {"summary": "This method failed its check, against internal photoemission from one group on 12 channels and photoemission from seven groups on silicon. Between channels, a change in the insulator's conduction edge over the channel's valence edge was 0.68 eV off (root mean square), where 0.5 was allowed and predicting no change gives 0.70. A change of insulator was 0.69 eV off for electrons, against 0.64, and 0.87 for holes, against 0.92. Without silica, both were about twice as far off as predicting no change. Against internal photoemission, the conduction edges of insulators other than silica lay 0.5 eV too low on silicon, on average, and 0.5 eV too high on germanium. Barriers for holes were 0.7 eV too high on average, and Al₂O₃'s and HfO₂'s on silicon 0.9 to 2.3 eV too high. Nine of the alloy channels weren't compared, SiGe among them. The channel's gap, which the barrier for electrons subtracts, is unchecked, as are the density, the permittivity and the bonds.", "properties": {}}, "known_limit": "Where our DFT code holds a lanthanide's 4f shell in the core, it uses pslibrary's PAW files with an added f projector. That projector was set by agreement with VASP, so a repeat in VASP isn't wholly independent.", "caveats": ["The potential feels no long-range field, and it sets where the ions near the interface end up, and so the interface's dipole. Melting eight pairs again in r²SCAN moved their mean barriers by up to 0.7 eV, and the standard errors leave that out.", "A stack has a gap if r²SCAN gives it over 0.3 eV at its one k-point. The others are averaged in, and the mean is unsound if they are the majority.", "The learned potential treated Dy as Y. DFT has Dy with its 4f shell in the core, so the edges leave out any 4f levels.", "By our own rule, a cell is partly crystallised if its cations' strongest Bragg peak is over half a perfect crystal's. Glassy ones have 0.15 to 0.4 of it, and some lie between.", "The hybrid's gaps of these glasses can miss those of real films by about 2 eV either way. Silica's is 9.9 eV against a measured 8.9 (Afanas'ev and Stesmans, 2000)."], "this_stack": {"electron_barrier_ev": 1.77, "hole_barrier_ev": 2.975, "r2scan_gap_at_one_k_point_ev": 0.727}, "mean_of_all_stacks": {"electron_barrier_ev": 1.924, "hole_barrier_ev": 2.821, "percent_with_a_gap": 100.0}, "partly_crystallised": false, "strongest_bragg_peak_of_the_cations": 0.305, "mean_atom_of_the_channel_faces": {"bonds_to_insulator_anions": 2.125, "bonds_to_insulator_cations": 0.0, "bonds_along_the_face": 0.0, "share_with_under_four_bonds": 0.062}, "largest_force_left_ev_angstrom": 0.164, "quench_ps": 13.8, "structure_from_learned_potential": {"lattice_angstrom": [[11.106, 0.0, 0.0], [0.0, 11.106, 0.0], [0.0, 0.0, 31.266]], "sites_fractional": [["Si", 0.0268, 0.0101, 0.452], ["Ge", 0.2259, 0.2398, 0.4476], ["Si", 0.0256, 0.5306, 0.4446], ["Ge", 0.2489, 0.7249, 0.4451], ["Si", 0.5296, 0.0343, 0.4472], ["Ge", 0.7466, 0.2419, 0.4448], ["Si", 0.5277, 0.5137, 0.4446], ["Ge", 0.7254, 0.7339, 0.4434], ["Si", 0.1184, 0.3811, 0.4006], ["Ge", 0.3847, 0.1344, 0.4032], ["Si", 0.1272, 0.8738, 0.4042], ["Ge", 0.3881, 0.6168, 0.399], ["Si", 0.6299, 0.3781, 0.3995], ["Ge", 0.8885, 0.119, 0.4039], ["Si", 0.6174, 0.8827, 0.4012], ["Ge", 0.8821, 0.6318, 0.4009], ["Si", 0.0027, 0.2495, 0.3566], ["Ge", 0.251, 0.0033, 0.3586], ["Si", 0.0061, 0.755, 0.3565], ["Ge", 0.2494, 0.4989, 0.3556], ["Si", 0.5053, 0.2547, 0.3559], ["Ge", 0.7514, 0.0013, 0.3573], ["Si", 0.5028, 0.7535, 0.3557], ["Ge", 0.754, 0.5043, 0.3558], ["Si", 0.1223, 0.125, 0.3108], ["Ge", 0.3778, 0.375, 0.3108], ["Si", 0.1223, 0.625, 0.3108], ["Ge", 0.3778, 0.875, 0.3108], ["Si", 0.6223, 0.125, 0.3108], ["Ge", 0.8778, 0.375, 0.3108], ["Si", 0.6223, 0.625, 0.3108], ["Ge", 0.8778, 0.875, 0.3108], ["Si", 0.0027, 0.0, 0.2664], ["Ge", 0.2472, 0.25, 0.2664], ["Si", 0.0027, 0.5, 0.2664], ["Ge", 0.2472, 0.75, 0.2664], ["Si", 0.5027, 0.0, 0.2664], ["Ge", 0.7472, 0.25, 0.2664], ["Si", 0.5027, 0.5, 0.2664], ["Ge", 0.7472, 0.75, 0.2664], ["Si", 0.1223, 0.375, 0.222], ["Ge", 0.3778, 0.125, 0.222], ["Si", 0.1223, 0.875, 0.222], ["Ge", 0.3778, 0.625, 0.222], ["Si", 0.6223, 0.375, 0.222], ["Ge", 0.8778, 0.125, 0.222], ["Si", 0.6223, 0.875, 0.222], ["Ge", 0.8778, 0.625, 0.222], ["Si", 0.0027, 0.25, 0.1776], ["Ge", 0.2472, 0.0, 0.1776], ["Si", 0.0027, 0.75, 0.1776], ["Ge", 0.2472, 0.5, 0.1776], ["Si", 0.5027, 0.25, 0.1776], ["Ge", 0.7472, 0.0, 0.1776], ["Si", 0.5027, 0.75, 0.1776], ["Ge", 0.7472, 0.5, 0.1776], ["Si", 0.1223, 0.125, 0.1332], ["Ge", 0.3778, 0.375, 0.1332], ["Si", 0.1223, 0.625, 0.1332], ["Ge", 0.3778, 0.875, 0.1332], ["Si", 0.6223, 0.125, 0.1332], ["Ge", 0.8778, 0.375, 0.1332], ["Si", 0.6223, 0.625, 0.1332], ["Ge", 0.8778, 0.875, 0.1332], ["Si", 0.0024, 0.0018, 0.0911], ["Ge", 0.2472, 0.2449, 0.0861], ["Si", 0.0053, 0.4998, 0.0862], ["Ge", 0.2481, 0.7458, 0.0886], ["Si", 0.5009, 0.0007, 0.0873], ["Ge", 0.7449, 0.2489, 0.0907], ["Si", 0.4979, 0.5062, 0.0882], ["Ge", 0.7494, 0.7454, 0.0881], ["Si", 0.1157, 0.3663, 0.0394], ["Ge", 0.397, 0.139, 0.0394], ["Si", 0.1122, 0.8667, 0.0489], ["Ge", 0.3828, 0.6384, 0.0389], ["Si", 0.6265, 0.3798, 0.0489], ["Ge", 0.8854, 0.135, 0.0485], ["Si", 0.6224, 0.8703, 0.0437], ["Ge", 0.8777, 0.6215, 0.0418], ["Si", 0.966, 0.2651, 0.9938], ["Ge", 0.2383, 0.0069, 0.0153], ["Si", 0.9748, 0.7729, 0.0002], ["Ge", 0.2664, 0.4813, 0.9992], ["Si", 0.5221, 0.3207, 0.9869], ["Ge", 0.7666, 0.9966, 0.0077], ["Si", 0.5482, 0.724, 0.994], ["Ge", 0.7521, 0.4881, 0.9952], ["Dy", 0.7762, 0.1514, 0.706], ["O", 0.4326, 0.8195, 0.7645], ["Dy", 0.6588, 0.9032, 0.9087], ["O", 0.8413, 0.9592, 0.8839], ["O", 0.2793, 0.0457, 0.7987], ["O", 0.2088, 0.494, 0.5594], ["Dy", 0.8752, 0.638, 0.6139], ["Dy", 0.3623, 0.6322, 0.7302], ["O", 0.1814, 0.5346, 0.7376], ["O", 0.8549, 0.3514, 0.9788], ["O", 0.2821, 0.746, 0.9424], ["O", 0.0176, 0.2094, 0.5681], ["O", 0.2986, 0.692, 0.6091], ["O", 0.918, 0.1114, 0.6619], ["O", 0.1314, 0.3481, 0.6506], ["Dy", 0.7632, 0.0326, 0.8256], ["O", 0.4151, 0.5618, 0.7924], ["O", 0.0702, 0.3362, 0.787], ["Dy", 0.0453, 0.3906, 0.5395], ["O", 0.567, 0.7519, 0.9429], ["O", 0.5383, 0.3742, 0.8791], ["Dy", 0.9808, 0.0032, 0.9315], ["O", 0.8135, 0.8403, 0.6151], ["O", 0.6296, 0.3898, 0.9579], ["O", 0.4478, 0.2401, 0.7847], ["O", 0.9947, 0.191, 0.9509], ["O", 0.6268, 0.6121, 0.8495], ["Dy", 0.174, 0.707, 0.5508], ["Dy", 0.4752, 0.7282, 0.8272], ["Dy", 0.5821, 0.3618, 0.6376], ["O", 0.8811, 0.346, 0.6995], ["Dy", 0.4846, 0.1552, 0.7172], ["O", 0.4274, 0.215, 0.6469], ["O", 0.3884, 0.5719, 0.8971], ["Dy", 0.531, 0.411, 0.8101], ["Dy", 0.1478, 0.0841, 0.5421], ["O", 0.1367, 0.1059, 0.4641], ["O", 0.3351, 0.0188, 0.698], ["Dy", 0.6883, 0.1912, 0.5444], ["O", 0.2361, 0.9053, 0.5593], ["O", 0.1457, 0.74, 0.7914], ["O", 0.2077, 0.5104, 0.9449], ["O", 0.2761, 0.1773, 0.5873], ["Dy", 0.3524, 0.3591, 0.8993], ["Dy", 0.7811, 0.6525, 0.8065], ["O", 0.786, 0.5481, 0.9405], ["O", 0.3645, 0.1493, 0.8918], ["O", 0.8824, 0.0888, 0.7679], ["O", 0.4468, 0.0095, 0.599], ["O", 0.7701, 0.7905, 0.4921], ["O", 0.8966, 0.6974, 0.8628], ["O", 0.8028, 0.218, 0.8555], ["O", 0.217, 0.2368, 0.7239], ["O", 0.9663, 0.4635, 0.4838], ["Dy", 0.2109, 0.1576, 0.6608], ["O", 0.1574, 0.6397, 0.8777], ["O", 0.2711, 0.3828, 0.8398], ["O", 0.6221, 0.0436, 0.6805], ["O", 0.022, 0.7252, 0.9554], ["Dy", 0.2468, 0.2337, 0.7917], ["O", 0.5129, 0.8046, 0.6679], ["O", 0.5958, 0.097, 0.8829], ["Dy", 0.4646, 0.0292, 0.8215], ["O", 0.2241, 0.2794, 0.504], ["Dy", 0.0565, 0.6903, 0.7289], ["Dy", 0.4224, 0.8662, 0.5381], ["O", 0.4155, 0.5294, 0.6762], ["O", 0.6746, 0.6818, 0.7482], ["O", 0.3892, 0.3826, 0.9755], ["Dy", 0.5946, 0.5546, 0.914], ["O", 0.0402, 0.9146, 0.7323], ["Si", 0.4165, 0.1526, 0.5988], ["O", 0.1069, 0.9425, 0.8852], ["O", 0.8856, 0.8902, 0.9867], ["O", 0.6103, 0.5929, 0.9965], ["O", 0.8812, 0.8672, 0.7947], ["O", 0.624, 0.882, 0.8397], ["O", 0.9754, 0.7035, 0.6664], ["O", 0.1785, 0.0188, 0.9645], ["O", 0.4971, 0.2308, 0.5651], ["O", 0.6312, 0.131, 0.4647], ["O", 0.139, 0.9815, 0.6398], ["Dy", 0.7251, 0.238, 0.918], ["O", 0.9917, 0.9739, 0.5012], ["Dy", 0.9629, 0.5793, 0.9103], ["Si", 0.4827, 0.1067, 0.9175], ["O", 0.6196, 0.6185, 0.4603], ["Dy", 0.6075, 0.8634, 0.7272], ["Dy", 0.6347, 0.9321, 0.6193], ["O", 0.1282, 0.6242, 0.4643], ["Dy", 0.7499, 0.493, 0.7189], ["O", 0.7191, 0.0125, 0.5611], ["Dy", 0.0744, 0.3776, 0.7185], ["Dy", 0.1457, 0.5198, 0.8156], ["Dy", 0.304, 0.872, 0.6438], ["Dy", 0.8883, 0.3469, 0.8126], ["O", 0.6046, 0.0419, 0.7693], ["O", 0.2373, 0.7661, 0.7006], ["O", 0.3088, 0.7442, 0.4974], ["O", 0.5564, 0.7831, 0.5788], ["Dy", 0.8553, 0.8762, 0.5418], ["O", 0.8139, 0.9232, 0.7142], ["O", 0.689, 0.5424, 0.6479], ["Si", 0.9095, 0.9489, 0.7523], ["O", 0.6269, 0.3049, 0.7039], ["O", 0.7412, 0.0586, 0.9555], ["O", 0.7924, 0.2805, 0.4962], ["Dy", 0.3712, 0.3835, 0.5374], ["Dy", 0.2856, 0.9196, 0.9127], ["Dy", 0.9603, 0.9152, 0.6575], ["O", 0.4624, 0.9856, 0.4886], ["O", 0.9861, 0.733, 0.5641], ["Dy", 0.5181, 0.6457, 0.626], ["O", 0.3817, 0.875, 0.856], ["O", 0.9799, 0.4624, 0.8545], ["Dy", 0.251, 0.9098, 0.751], ["O", 0.7307, 0.2707, 0.6073], ["O", 0.9205, 0.5631, 0.7588], ["O", 0.4718, 0.9771, 0.9389], ["O", 0.4441, 0.4645, 0.5961], ["O", 0.5262, 0.2051, 0.9528], ["Dy", 0.9239, 0.2875, 0.6259], ["Si", 0.2611, 0.6279, 0.9152], ["Dy", 0.0348, 0.816, 0.8422], ["O", 0.9443, 0.4628, 0.5929], ["O", 0.7205, 0.4371, 0.7881], ["O", 0.4638, 0.4454, 0.4835], ["Dy", 0.2663, 0.4976, 0.6296]]}, "structure_after_r2scan": {"lattice_angstrom": [[11.106, 0.0, 0.0], [0.0, 11.106, 0.0], [0.0, 0.0, 31.266]], "sites_fractional": [["Si", 0.0248, 0.0099, 0.4496], ["Ge", 0.2215, 0.2404, 0.4458], ["Si", 0.0207, 0.5289, 0.443], ["Ge", 0.2434, 0.7247, 0.4434], ["Si", 0.5238, 0.0348, 0.4457], ["Ge", 0.7434, 0.2397, 0.4432], ["Si", 0.525, 0.5124, 0.4431], ["Ge", 0.7207, 0.7344, 0.4429], ["Si", 0.115, 0.3804, 0.3995], ["Ge", 0.381, 0.1374, 0.4024], ["Si", 0.1249, 0.8722, 0.4033], ["Ge", 0.3846, 0.6176, 0.3987], ["Si", 0.6282, 0.3761, 0.3991], ["Ge", 0.8852, 0.1183, 0.403], ["Si", 0.6136, 0.8813, 0.4011], ["Ge", 0.8772, 0.6332, 0.4007], ["Si", 0.0005, 0.248, 0.3558], ["Ge", 0.2495, 0.0028, 0.358], ["Si", 0.0035, 0.7533, 0.3558], ["Ge", 0.2481, 0.4975, 0.355], ["Si", 0.5039, 0.2546, 0.355], ["Ge", 0.7487, 0.9986, 0.3567], ["Si", 0.5009, 0.7524, 0.3552], ["Ge", 0.7522, 0.5026, 0.3554], ["Si", 0.1223, 0.125, 0.3108], ["Ge", 0.3778, 0.375, 0.3108], ["Si", 0.1223, 0.625, 0.3108], ["Ge", 0.3778, 0.875, 0.3108], ["Si", 0.6223, 0.125, 0.3108], ["Ge", 0.8778, 0.375, 0.3108], ["Si", 0.6223, 0.625, 0.3108], ["Ge", 0.8778, 0.875, 0.3108], ["Si", 0.0027, 0.0, 0.2664], ["Ge", 0.2472, 0.25, 0.2664], ["Si", 0.0027, 0.5, 0.2664], ["Ge", 0.2472, 0.75, 0.2664], ["Si", 0.5027, 0.0, 0.2664], ["Ge", 0.7472, 0.25, 0.2664], ["Si", 0.5027, 0.5, 0.2664], ["Ge", 0.7472, 0.75, 0.2664], ["Si", 0.1223, 0.375, 0.222], ["Ge", 0.3778, 0.125, 0.222], ["Si", 0.1223, 0.875, 0.222], ["Ge", 0.3778, 0.625, 0.222], ["Si", 0.6223, 0.375, 0.222], ["Ge", 0.8778, 0.125, 0.222], ["Si", 0.6223, 0.875, 0.222], ["Ge", 0.8778, 0.625, 0.222], ["Si", 0.0027, 0.25, 0.1776], ["Ge", 0.2472, 0.0, 0.1776], ["Si", 0.0027, 0.75, 0.1776], ["Ge", 0.2472, 0.5, 0.1776], ["Si", 0.5027, 0.25, 0.1776], ["Ge", 0.7472, 0.0, 0.1776], ["Si", 0.5027, 0.75, 0.1776], ["Ge", 0.7472, 0.5, 0.1776], ["Si", 0.1223, 0.125, 0.1332], ["Ge", 0.3778, 0.375, 0.1332], ["Si", 0.1223, 0.625, 0.1332], ["Ge", 0.3778, 0.875, 0.1332], ["Si", 0.6223, 0.125, 0.1332], ["Ge", 0.8778, 0.375, 0.1332], ["Si", 0.6223, 0.625, 0.1332], ["Ge", 0.8778, 0.875, 0.1332], ["Si", 0.0022, 0.0024, 0.0907], ["Ge", 0.2468, 0.2439, 0.0863], ["Si", 0.0064, 0.4982, 0.0851], ["Ge", 0.2468, 0.748, 0.0883], ["Si", 0.4979, 0.001, 0.0877], ["Ge", 0.7421, 0.2525, 0.0905], ["Si", 0.4993, 0.5052, 0.0872], ["Ge", 0.7502, 0.7445, 0.0883], ["Si", 0.1214, 0.3636, 0.0369], ["Ge", 0.4024, 0.1463, 0.0395], ["Si", 0.1136, 0.8702, 0.0469], ["Ge", 0.3814, 0.6389, 0.0388], ["Si", 0.628, 0.3822, 0.0454], ["Ge", 0.8822, 0.1368, 0.0489], ["Si", 0.618, 0.8669, 0.0448], ["Ge", 0.8796, 0.6227, 0.0407], ["Si", 0.9642, 0.263, 0.9938], ["Ge", 0.2405, 0.0163, 0.015], ["Si", 0.9711, 0.7786, 0.0002], ["Ge", 0.2725, 0.4856, 0.9972], ["Si", 0.5298, 0.3292, 0.982], ["Ge", 0.759, 0.9962, 0.0113], ["Si", 0.5454, 0.7206, 0.9936], ["Ge", 0.7563, 0.4924, 0.9929], ["Dy", 0.7689, 0.1594, 0.7039], ["O", 0.4318, 0.8238, 0.7624], ["Dy", 0.6541, 0.9105, 0.9113], ["O", 0.8339, 0.9884, 0.8894], ["O", 0.2814, 0.0585, 0.7947], ["O", 0.2059, 0.4978, 0.5573], ["Dy", 0.8706, 0.6458, 0.6116], ["Dy", 0.3579, 0.6409, 0.7282], ["O", 0.1776, 0.5448, 0.7338], ["O", 0.8682, 0.3636, 0.9768], ["O", 0.2718, 0.7562, 0.9392], ["O", 0.0127, 0.2135, 0.566], ["O", 0.289, 0.6957, 0.6079], ["O", 0.9049, 0.1167, 0.658], ["O", 0.1248, 0.3528, 0.6478], ["Dy", 0.76, 0.0427, 0.8276], ["O", 0.412, 0.5711, 0.7902], ["O", 0.0661, 0.3482, 0.7843], ["Dy", 0.0417, 0.3954, 0.5384], ["O", 0.5618, 0.7551, 0.9431], ["O", 0.5191, 0.3908, 0.8751], ["Dy", 0.9854, 0.9864, 0.9339], ["O", 0.8081, 0.8464, 0.6136], ["O", 0.642, 0.3777, 0.951], ["O", 0.4426, 0.2572, 0.7815], ["O", 0.964, 0.1794, 0.9504], ["O", 0.6266, 0.6131, 0.848], ["Dy", 0.1683, 0.7117, 0.5497], ["Dy", 0.4749, 0.7347, 0.826], ["Dy", 0.5774, 0.3662, 0.6356], ["O", 0.8756, 0.3511, 0.6959], ["Dy", 0.4798, 0.1602, 0.7167], ["O", 0.4211, 0.2201, 0.6451], ["O", 0.3819, 0.5874, 0.8924], ["Dy", 0.5288, 0.4229, 0.8075], ["Dy", 0.1433, 0.0904, 0.5395], ["O", 0.1352, 0.1049, 0.4616], ["O", 0.3299, 0.025, 0.6954], ["Dy", 0.6832, 0.1945, 0.5429], ["O", 0.2297, 0.9084, 0.5589], ["O", 0.1403, 0.7433, 0.7887], ["O", 0.2099, 0.5174, 0.9433], ["O", 0.2715, 0.1823, 0.5849], ["Dy", 0.343, 0.3699, 0.8963], ["Dy", 0.7878, 0.6359, 0.8077], ["O", 0.7836, 0.5586, 0.9389], ["O", 0.3726, 0.1582, 0.8846], ["O", 0.8778, 0.1132, 0.7658], ["O", 0.4407, 0.0141, 0.5976], ["O", 0.7624, 0.7921, 0.492], ["O", 0.8878, 0.7246, 0.8624], ["O", 0.8133, 0.2259, 0.8547], ["O", 0.2121, 0.2485, 0.7216], ["O", 0.9608, 0.4652, 0.4828], ["Dy", 0.2075, 0.1653, 0.6591], ["O", 0.146, 0.6428, 0.8762], ["O", 0.2519, 0.3939, 0.8387], ["O", 0.6167, 0.0469, 0.6796], ["O", 0.0101, 0.7491, 0.9516], ["Dy", 0.2449, 0.2462, 0.7893], ["O", 0.5143, 0.8068, 0.668], ["O", 0.6073, 0.1157, 0.883], ["Dy", 0.4602, 0.0389, 0.8223], ["O", 0.2192, 0.2789, 0.5025], ["Dy", 0.054, 0.7007, 0.7255], ["Dy", 0.4144, 0.8712, 0.5367], ["O", 0.4101, 0.537, 0.6743], ["O", 0.6822, 0.6898, 0.7499], ["O", 0.4026, 0.4047, 0.9707], ["Dy", 0.589, 0.5521, 0.9126], ["O", 0.0407, 0.9333, 0.7316], ["Si", 0.4113, 0.1574, 0.5972], ["O", 0.1063, 0.9521, 0.8833], ["O", 0.8742, 0.8908, 0.9892], ["O", 0.6015, 0.5857, 0.9926], ["O", 0.8898, 0.8995, 0.7972], ["O", 0.6159, 0.8973, 0.8422], ["O", 0.9725, 0.7141, 0.6631], ["O", 0.1808, 0.0321, 0.9636], ["O", 0.4934, 0.2349, 0.5638], ["O", 0.6282, 0.129, 0.4626], ["O", 0.132, 0.9893, 0.6387], ["Dy", 0.7653, 0.2198, 0.9214], ["O", 0.988, 0.9756, 0.4989], ["Dy", 0.9523, 0.5977, 0.9063], ["Si", 0.4878, 0.1211, 0.9139], ["O", 0.6171, 0.6167, 0.459], ["Dy", 0.6075, 0.8691, 0.7273], ["Dy", 0.6279, 0.9353, 0.6183], ["O", 0.1243, 0.6226, 0.462], ["Dy", 0.7496, 0.503, 0.716], ["O", 0.7122, 0.0159, 0.5598], ["Dy", 0.068, 0.3885, 0.7157], ["Dy", 0.1335, 0.5298, 0.8113], ["Dy", 0.2956, 0.879, 0.6412], ["Dy", 0.8823, 0.3438, 0.8071], ["O", 0.5959, 0.0503, 0.7684], ["O", 0.2333, 0.7753, 0.6984], ["O", 0.3012, 0.7488, 0.4959], ["O", 0.546, 0.7889, 0.5784], ["Dy", 0.8502, 0.8822, 0.5401], ["O", 0.8144, 0.9364, 0.7157], ["O", 0.6841, 0.5479, 0.6456], ["Si", 0.9119, 0.972, 0.7526], ["O", 0.6204, 0.3083, 0.7013], ["O", 0.7188, 0.0566, 0.9608], ["O", 0.7889, 0.2794, 0.4945], ["Dy", 0.3659, 0.3852, 0.5361], ["Dy", 0.2861, 0.9294, 0.9104], ["Dy", 0.9526, 0.9246, 0.6568], ["O", 0.4531, 0.992, 0.4875], ["O", 0.9799, 0.7378, 0.562], ["Dy", 0.5141, 0.6497, 0.6253], ["O", 0.3672, 0.879, 0.8511], ["O", 0.9451, 0.4964, 0.8432], ["Dy", 0.252, 0.9183, 0.7491], ["O", 0.726, 0.2784, 0.6045], ["O", 0.9214, 0.565, 0.7505], ["O", 0.4723, 0.9857, 0.9311], ["O", 0.4385, 0.4688, 0.5947], ["O", 0.5044, 0.2066, 0.9547], ["Dy", 0.9183, 0.2941, 0.624], ["Si", 0.2551, 0.6361, 0.9125], ["Dy", 0.0381, 0.8259, 0.8396], ["O", 0.9403, 0.4702, 0.591], ["O", 0.72, 0.4412, 0.7843], ["O", 0.4594, 0.4461, 0.4824], ["Dy", 0.2625, 0.5025, 0.6275]]}, "definitions": "The barrier for holes is the channel's valence edge less the insulator's, and that for electrons is the insulator's conduction edge less the channel's. By our own rule, the glass's valence edge passes over one filled level for every 20 anions, which in oxides usually puts it 0.2 to 0.7 eV under the highest, and with nitrogen can put it further. Its conduction edge passes over up to as many empty levels that are spread over fewer than ten atoms.", "run_times": ["r²SCAN and HSE06 on the channel's crystal in our DFT code (8 atoms): 40 s on 16 vCPUs (AMD EPYC).", "melt, quench and vibrations of the glass with PET-MAD, 6 runs (102 atoms): 1,871 to 2,344 s each on 4 vCPUs (AMD EPYC, Intel Xeon).", "r²SCAN relaxation of the glass in our DFT code, 6 runs (102 atoms): 235 to 372 s each on 16 vCPUs (AMD EPYC, Intel Xeon).", "levels of the glass in our DFT code, once with HSE06 and twice with dielectric-dependent PBE0, 6 runs (102 atoms): 291 to 630 s each on 16 vCPUs (AMD EPYC, Intel Xeon).", "melt and quench of the insulator on the channel with PET-MAD, 10 runs (216 atoms): 834 to 1,366 s each on 16 vCPUs (AMD EPYC).", "r²SCAN relaxation of the stack in our DFT code, 10 runs (216 atoms): 158 to 418 s each on 16 vCPUs (AMD EPYC, Intel Xeon)."]}